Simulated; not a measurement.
{"formula": "Gd2TeSe2", "space_group": "Immm", "property": "band gap", "method": {"name": "HSE06, without phonons or spin–orbit coupling, but for the values that name the coupling", "program": "dft", "known_error": "In our tests on 150 semiconductors to which it gave 1 to 4 eV, HSE06 missed the measured gap by 0.3 eV on average, and was up to about 1 eV too narrow in ionic ones."}, "notes": ["Whether the gap is direct is judged in the zone of the magnetic cell, which is twice as large as the crystal's primitive cell and folds its bands.", "That is with the moments along c, and is only an estimate, since a magnet's band edges may be other states in the two methods.", "The remaining notes are on the crystal's structure and ground state.", "r²SCAN+rVV10 can choose the wrong magnetic order, or give one to a crystal that really has none."], "values": {"band_gap_eV": 2.11, "gap_type": "direct", "least_direct_gap_eV": 2.11, "band_gap_with_spin_orbit_eV": 2.0}, "structure": {"cell": {"a": 4.278, "b": 5.674, "c": 13.457}, "sites": [["Gd", "4i", 0, 0, 0.1651], ["Te", "2b", 0, 0.5, 0.5], ["Se", "4j", 0.5, 0, 0.308]], "relaxed_in": "r²SCAN+rVV10", "starting_structure": "a calculated one, made by putting other elements into a structure from the Materials Project or the Crystallography Open Database and relaxing it with the learned potential PET-OMat"}, "ground_state": {"method": "r²SCAN+rVV10", "program": "dft", "energy_above_hull_meV_per_atom": 33, "band_gap_eV": 1.7, "band_gap_with_spin_orbit_eV": 1.59, "magnetic_order": "antiferromagnetic"}, "notes_on_the_results": {"notes": ["The gap with spin–orbit coupling is HSE06's, less the 0.11 eV that the coupling takes from the gap in r²SCAN+rVV10 on this structure."]}, "run_times": {"this_property": ["HSE06 single point with band energies (10 atoms, 25 k-points, bands at 7 k-points, spin-polarised): 36 s on 16 vCPUs (AMD EPYC).", "PBEsol+U single point (10 atoms, 12 k-points, spin-polarised): 9 s on 4 vCPUs (Intel Xeon).", "HSE06 single point (10 atoms, 25 k-points, spin-polarised): 47 s on 16 vCPUs (Intel Xeon).", "Together these used 23 vCPU-minutes."]}}